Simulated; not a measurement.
{"film": "amorphous In–Ga–Zn oxide (In:Ga:Zn = 2:1:1)", "defect": "one added H", "method": "Plane-wave PAW DFT in VASP 6.6.1, with the potentials In_d, Ga_d_GW, Zn, O and H, at 450 eV, in a periodic amorphous cell of about 72 metal atoms, made self-consistent at the one k-point (¼, ¼, ¼). Each run begins with a rough one in PBEsol, which in a charged cell gives a BRMIX warning, as it starts from neutral atoms. Every run is a single point at a structure that r²SCAN relaxed in our DFT code, in a cell that a learned potential had quenched. A defect's structure is a minimum from a search about one site. It needn't be the lowest there, nor its charge the stable one. The cell has one defect for about 100 O, and a uniform background cancels any charge. Its O are matched to the perfect film's by the least movement, which also names any vacant site, and a distance from the defect is from the nearest of that site and its H. The O K edge is the absorption of X-rays by one O's 1s electron, in the dipole approximation, as the mean of three polarisations. The cell is made self-consistent, without spin, with a whole 1s electron or half of one taken from that O and from the cell, in the meta-GGA r²SCAN or LAK. With that density held, the empty levels are found at four special k-points. A line's energy is its level, plus the cost in total energy of the whole hole in the same functional, plus one constant for each method, which puts crystalline ZnO's highest peak at 537.6 eV, the median of seven published spectra, which span 1.1 eV. Lines are Gaussians, 1 eV wide at half height, and there are no vibrations or excitations of a second electron. Everything is for 528 to 548 eV. The edge is where the cross-section first reaches 0.25 Mb, the mean energy is weighted by it, and a peak is a maximum that stands out by 3% of the highest. An initial-state shift is the depth of r²SCAN's 1s level with no hole, less the mean in the perfect cell. For that, the levels of the half of the atoms that lie furthest from the defect are aligned with the perfect cell's. The O is the hydroxyl's, or at a vacancy the one within 4 Å whose level the vacancy changes most, up or down. It's compared with the O at the same site of the perfect film. A film's spectrum would be the mean over all its O. The initial-state shifts aren't corrected for the charged defect's periodic images or background. In, Ga and Zn count as bonded to O within 2.65, 2.35 and 2.5 Å, and to H within 2.45, 2.2 and 2.25, and H to O within 1.3.", "film's_making": "The film is modelled by 8 cubic, periodic and stoichiometric cells of 171 atoms, with no surface and no hydrogen of their own. A learned potential cooled each from a melt, at 10 K/ps from 1,900 to 700 K, at no pressure. r²SCAN relaxed the cells to zero pressure, though a cube keeps a shear stress of about 1 GPa, and aged them: it put a vacancy (neutral, and +2) or a proton at each O, or a hydride beside each metal atom, relaxed, undid that and relaxed again, and kept any form that was over 0.04 eV lower with no O–O or metal–metal bond. A wider search can still find lower ones. A sputtered or ALD film isn't made so, and its structure may differ.", "known_errors": "At three sites in r²SCAN with a whole hole, a 3×3×3 mesh in place of the four k-points changed the cross-section by 1% on average, and moved the edge and peaks by at most 0.1 eV, though a faint peak can come or go. No larger cell was tried, and no second code has repeated a spectrum.", "lab_check": "Six measured peaks of crystalline β-Ga₂O₃, In₂O₃ and Mg(OH)₂ were compared with our nearest ones. On the scale that we had fixed beforehand, from the highest peaks of ZnO and MgO, r²SCAN's with a whole hole were 1.0 eV off on average, or 30% of the peaks' spacing, which misses our bar of 15%. That matched different peaks of MgO, so after seeing the spectra we set the scale here on ZnO alone. On it the miss is 0.5 eV (15%) with a whole hole in either functional, which is no fresh test. Half a hole does as well on the oxides, but gives no separate first peak in the hydroxide. The heights weren't checked, and we found no measured spectrum of a film like these or of a defect.", "series": "O K edges: added H atoms in amorphous In–Ga–Zn oxide (In:Ga:Zn = 2:1:1)", "cell": {"name": "cell 4, site 79", "atoms_with_no_defect": "In36 Ga18 Zn18 O99", "side_Å": 13.0, "film's_density_g/cm³": 6.1}, "charge": "+1", "hydrogen_is": "a hydroxyl", "atoms_within_4_Å_of_the_defect_or_described_below,_by_their_numbers_in_this_cell,_xyz_in_Å": "H 171: 0.00 0.00 0.00; O 76: -0.37 0.77 0.52; O 115: 0.82 -1.39 -0.39; Zn 71: -0.15 -0.12 2.34; Ga 45: -2.09 1.23 -0.13; O 147: -1.20 -1.85 1.56; O 126: 2.64 0.92 0.21; Zn 60: 2.09 1.23 -1.65; Zn 65: 1.57 2.20 1.27; In 24: 2.66 -1.28 0.69; Zn 61: 0.04 -3.01 0.53; O 156: -3.02 -0.37 -0.43; In 18: 1.07 -2.04 -2.29; O 84: 1.75 -0.85 2.61; O 123: -1.78 2.39 -1.51; O 141: 0.69 1.67 2.91; O 163: 2.16 -0.28 -2.77; O 133: -1.64 -0.36 -3.18; O 111: -3.06 2.04 1.22; O 110: 1.38 2.95 -2.12; Zn 66: -1.67 1.52 -3.25; In 29: -3.29 -2.06 0.84", "about_this_form": ["This form is a minimum in r²SCAN, but not in HSE06. Relaxing it in HSE06 in our DFT code led to another structure, with a move of 0.6 Å. All values here, HSE06's included, are at r²SCAN's structure."], "O": "atom 76", "is": "a hydroxyl's O", "neighbours_(and_how_many_O_each_metal_has)": "Ga at 1.89 Å (4 O), Zn at 2.04 Å (5 O); H at 1.005 Å", "from_the_defect_Å": 1.0, "in_the_perfect_film": "Ga at 1.88 Å (4 O), Zn at 1.94 Å (4 O), Zn at 2.14 Å (4 O), Zn at 2.20 Å (4 O)", "moved_from_there_Å": 0.56, "initial-state_shift_in_r²SCAN_eV": 0.53, "of_which_the_change_from_the_perfect_film_eV": 0.48, "absorption_in_the_perfect_film": {"cross-section_in_Mb_at_every_0.5_eV_from_528_eV": {"r²SCAN, whole hole": "0.00 0.00 0.00 0.00 0.00 0.01 0.04 0.11 0.22 0.43 0.69 0.91 1.09 1.13 1.07 0.95 0.79 0.76 0.75 0.66 0.65 0.67 0.69 0.62 0.51 0.46 0.45 0.41 0.37 0.37 0.40 0.40 0.34 0.32 0.35 0.38 0.38 0.40 0.42 0.44 0.42", "r²SCAN, half a hole": "0.00 0.00 0.00 0.00 0.01 0.03 0.07 0.13 0.24 0.38 0.54 0.79 1.05 1.12 1.13 1.01 0.95 1.02 0.98 0.88 0.84 0.88 0.88 0.74 0.64 0.62 0.58 0.51 0.48 0.52 0.52 0.44 0.39 0.40 0.42 0.42 0.44 0.47 0.49 0.48 0.45", "LAK, whole hole": "0.00 0.00 0.00 0.00 0.00 0.02 0.06 0.13 0.27 0.51 0.77 0.93 1.05 1.03 0.99 0.92 0.78 0.73 0.69 0.64 0.65 0.66 0.64 0.57 0.49 0.45 0.42 0.39 0.35 0.34 0.37 0.37 0.32 0.31 0.35 0.38 0.39 0.41 0.43 0.43 0.41"}, "peaks_in_eV_(and_Mb)": {"r²SCAN, whole hole": "534.3 (1.14), 538.9 (0.69), 543.2 (0.41)", "r²SCAN, half a hole": "534.8 (1.14), 536.6 (1.03), 538.7 (0.90), 542.8 (0.53), 547.1 (0.49)", "LAK, whole hole": "534.1 (1.06), 543.2 (0.38)"}, "edge_eV": {"r²SCAN, whole hole": 532.08, "r²SCAN, half a hole": 532.04, "LAK, whole hole": 531.95}, "mean_energy_eV": {"r²SCAN, whole hole": 538.55, "r²SCAN, half a hole": 538.81, "LAK, whole hole": 538.48}}, "absorption_with_the_defect": {"cross-section_in_Mb_at_every_0.5_eV_from_528_eV": {"r²SCAN, whole hole": "0.00 0.00 0.00 0.00 0.00 0.00 0.00 0.00 0.02 0.05 0.12 0.24 0.41 0.58 0.76 0.88 0.86 0.84 0.86 0.91 1.04 1.10 1.04 1.04 1.09 1.01 0.88 0.76 0.68 0.62 0.56 0.54 0.52 0.46 0.36 0.30 0.31 0.34 0.31 0.27 0.27", "r²SCAN, half a hole": "0.00 0.00 0.00 0.00 0.00 0.00 0.01 0.02 0.04 0.08 0.14 0.24 0.33 0.46 0.66 0.79 0.79 0.71 0.68 0.75 0.80 0.84 0.88 0.96 1.06 1.19 1.28 1.22 1.13 0.97 0.88 0.88 0.83 0.66 0.51 0.45 0.45 0.41 0.35 0.34 0.34", "LAK, whole hole": "0.00 0.00 0.00 0.00 0.00 0.00 0.00 0.00 0.02 0.05 0.12 0.25 0.45 0.63 0.77 0.84 0.81 0.80 0.85 0.92 1.02 1.05 0.99 1.00 1.03 0.95 0.86 0.78 0.69 0.62 0.56 0.52 0.50 0.45 0.36 0.30 0.31 0.33 0.31 0.28 0.27"}, "peaks_in_eV_(and_Mb)": {"r²SCAN, whole hole": "535.6 (0.88), 538.4 (1.10), 540.0 (1.09), 546.5 (0.34)", "r²SCAN, half a hole": "535.7 (0.80), 541.0 (1.28)", "LAK, whole hole": "535.5 (0.84), 538.4 (1.06), 539.9 (1.03), 546.5 (0.34)"}, "edge_eV": {"r²SCAN, whole hole": 533.54, "r²SCAN, half a hole": 533.57, "LAK, whole hole": 533.5}, "mean_energy_eV": {"r²SCAN, whole hole": 539.66, "r²SCAN, half a hole": 540.39, "LAK, whole hole": 539.65}}, "change_from_the_perfect_film_eV": {"edge": {"r²SCAN, whole hole": 1.46, "r²SCAN, half a hole": 1.53, "LAK, whole hole": 1.55}, "mean energy": {"r²SCAN, whole hole": 1.11, "r²SCAN, half a hole": 1.58, "LAK, whole hole": 1.17}}, "run_times": ["r²SCAN ground state, with core levels and field gradients, in VASP, 2 runs (171 to 172 atoms): 645 to 772 s each on 16 vCPUs (AMD EPYC).", "r²SCAN single point with a core hole, and its absorption at that density, in VASP, 2 runs (171 to 172 atoms): 1,847 to 1,863 s each on 16 vCPUs (AMD EPYC, Intel Xeon).", "r²SCAN single point with half a core hole, and its absorption at that density, in VASP, 2 runs (171 to 172 atoms): 2,279 to 3,270 s each on 16 vCPUs (AMD EPYC).", "LAK single point with a core hole, and its absorption at that density, in VASP, 2 runs (171 to 172 atoms): 1,672 to 3,034 s each on 16 vCPUs (AMD EPYC, Intel Xeon).", "LAK ground state, with core levels and field gradients, in VASP, 2 runs (171 to 172 atoms): 632 to 746 s each on 16 vCPUs (AMD EPYC)."]}